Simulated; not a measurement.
{"formula": "Zr2Ga2Al", "space_group": "C2/m", "property": "electric field gradients and quadrupole couplings", "method": {"name": "r²SCAN", "program": "dft", "known_error": "In our tests on 74 crystals, 83 quadrupole couplings of various elements lay typically 10% from the measured ones, and within 25% four times in five, though small ones can be far off."}, "notes": ["The gradients are for atoms at rest. Vzz is the tensor's principal value of largest size. A coupling is the size of eQVzz/h, for the isotope's tabulated quadrupole moment Q (Stone, IAEA, INDC(NDS)-0833, 2021). A site's number counts its element's sites in the structure's order."], "caution": "Some of these results are doubtful; see the notes after them.", "structure": {"cell": {"a": 10.382, "b": 3.971, "c": 9.883, "beta": 116.11}, "sites": [["Zr", "4i", 0.0114, 0, 0.18], ["Zr", "4i", 0.1913, 0, 0.6097], ["Ga", "4i", 0.3639, 0, 0.9392], ["Ga", "4i", 0.4621, 0, 0.6033], ["Al", "4i", 0.2923, 0, 0.1681]], "relaxed_in": "r²SCAN", "starting_structure": "a calculated one from the Alexandria database"}, "values": {"sites": {"Zr1": {"Vzz_1e21_V_per_m2": -5.0, "asymmetry": 0.08, "isotope": "91Zr", "quadrupole_coupling_size_MHz": 21.3, "highest_NQR_line_MHz": 6.38}, "Zr2": {"Vzz_1e21_V_per_m2": -2.11, "asymmetry": 0.63, "isotope": "91Zr", "quadrupole_coupling_size_MHz": 8.98, "highest_NQR_line_MHz": 2.52}, "Ga1": {"Vzz_1e21_V_per_m2": 6.59, "asymmetry": 0.13, "isotope": "69Ga", "quadrupole_coupling_size_MHz": 27.2, "highest_NQR_line_MHz": 13.7}, "Ga2": {"Vzz_1e21_V_per_m2": 1.67, "asymmetry": 0.95, "isotope": "69Ga", "quadrupole_coupling_size_MHz": 6.92, "highest_NQR_line_MHz": 3.94}, "Al": {"Vzz_1e21_V_per_m2": 1.54, "asymmetry": 0.37, "Vzz_axis": "at 65° to its shortest bond (to Ga)", "isotope": "27Al", "quadrupole_coupling_size_MHz": 5.45, "highest_NQR_line_MHz": 1.59}}}, "ground_state": {"method": "r²SCAN", "program": "dft", "energy_above_hull_meV_per_atom": 19, "magnetic_order": "none"}, "notes_on_the_results": {"notes": ["By Löwdin's projections, Al's p orbital along the axis of Vzz holds 0.70 electrons, and the two across it 0.78 each on average. These counts move charge from anions to cations, so they compare only between sites with like neighbours, and to about 0.03 electron. In our tests an imbalance of under 0.2 electron followed the gradient poorly.", "At Zr1, Zr2, Ga1 and Ga2, a coarser mesh of k-points may change the gradient by up to a quarter, or by 0.04 × 10²¹ V/m² where it is small.", "Where the asymmetry is near 1, Vzz's sign and axis say little.", "The remaining notes are on the crystal's structure and ground state.", "The crystal lies 19 meV per atom above another structure of this formula, one built by analogy with a form of Hf₂Ga₂Al, in space group Fdd2."]}, "run_times": {"this_property": ["r²SCAN single point with electric field gradients, 2 runs (10 atoms): 16 s (1,024 k-points) and 51 s (2,304 k-points) on 16 vCPUs.", "r²SCAN single point (10 atoms, 540 k-points): 19 s on 16 vCPUs (Intel Xeon).", "Together these used 23 vCPU-minutes."]}}